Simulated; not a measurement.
{"formula": "AgCrS2", "space_group": "R3m", "property": "altermagnetism and spin splitting", "method": {"name": "r²SCAN", "program": "dft", "known_error": "Its classing of a given order agreed with a second analysis for all 137 antiferromagnets in our tests, so it is as sure as the calculated order and structure."}, "notes": ["The remaining notes are on the crystal's structure and ground state.", "A real form can lie above another if it is made at high pressure or temperature. DFT can also misrank two forms, as r²SCAN puts rutile above anatase, and hcp Co above bcc.", "r²SCAN can choose the wrong magnetic order, or give one to a crystal that really has none."], "caution": "The crystal's structure or ground state is in some doubt; see the notes after the results.", "values": {"is_altermagnet": false, "largest_spin_moment_within_a_sphere_μB": 2.76}, "measured": ["Measured: ordered moment 2.66 μB (for Cr, 1.5 K, neutron powder diffraction).", "Measured: ordered moment 2.66 μB (for Cr, at 1.5 K, by neutron diffraction, on a powder)."], "structure": {"cell": {"a": 3.529, "c": 20.385}, "sites": [["Ag", "3a", 0, 0, 0], ["Cr", "3a", 0, 0, 0.1536], ["S", "3a", 0, 0, 0.4207], ["S", "3a", 0, 0, 0.8816]], "relaxed_in": "r²SCAN", "starting_structure": "a measured one from the Crystallography Open Database"}, "ground_state": {"method": "r²SCAN", "program": "dft", "energy_above_hull_meV_per_atom": 13, "magnetic_order": "antiferromagnetic"}, "notes_on_the_results": {"notes": ["In the calculated order, spins are parallel out to 7.06 Å, and opposed in all of the Cr–Cr pairs at 7.09 Å and in all at 7.92 Å. The real crystal's pattern can be another.", "It isn't an altermagnet, since a translation takes one spin's atoms to the other's, which makes the two spins' bands the same at every k-point. None of the orders that were searched is one.", "The remaining notes are on the crystal's structure and ground state.", "The crystal lies 13 meV per atom above another structure of this formula, one built by analogy with a form of AuCrS₂, in space group R-3m.", "Without a U, the gap in r²SCAN of a compound with moments on an open d shell can be several times too narrow."]}}